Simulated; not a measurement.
{"formula": "AgBiSe2", "space_group": "R-3m", "property": "effective masses", "method": {"name": "r²SCAN+rVV10 without spin–orbit coupling or phonons, as the bare bands' conductivity masses, averaged over each edge's carriers at 300 K", "program": "The DFT code and BoltzTraP2 26.3.1", "known_error": "Without spin–orbit coupling, masses in compounds of Tl, Pb, Bi, Po or At can be far off, and in our tests on two lead chalcogenides were about four times the measured ones or more."}, "notes": ["A carrier's mass is the harmonic mean over directions.", "The distance to the next band is the least at one k-point, among the states within 0.1 eV of the edge.", "Spin–orbit coupling on its heavy atoms can change the masses markedly.", "Coordinates of k are in the reciprocal axes of the conventional cell.", "The remaining notes are on the crystal's structure and ground state.", "A crystal with this formula and space group has been made, but this one began from another, predicted structure, and needn't have the same arrangement of atoms.", "r²SCAN+rVV10 puts Cu's and Ag's filled d levels too high, so such a compound's gap is typically 0.6 to 1.1 eV too narrow, and can close.", "With spin–orbit coupling a gap in r²SCAN+rVV10 is usually too narrow, so it needn't be nearer the real one than the gap without."], "caution": "Some of these results are doubtful; see the notes after them.", "structure": {"cell": {"a": 4.247, "c": 24.24}, "sites": [["Ag", "3a", 0, 0, 0], ["Bi", "3b", 0, 0, 0.5], ["Se", "6c", 0, 0, 0.1009]], "relaxed_in": "r²SCAN+rVV10", "starting_structure": "a calculated one from the Alexandria database"}, "values": {"electron_mass_mₑ": 0.25, "electron_masses_by_direction_mₑ": {"in the ab plane": 0.21, "along c": 0.42}, "electron_density_of_states_mass_mₑ": 1.2, "effective_density_of_conduction_states_at_300_K_per_cm3": 3.3e+19, "conduction_bottom_at": "near k = (0.26, 0, 0.33)", "distance_to_the_next_conduction_band_eV": 1.11, "hole_mass_mₑ": 1.1, "hole_masses_by_direction_mₑ": {"in the ab plane": 1.1, "along c": 1.1}, "hole_density_of_states_mass_mₑ": 7.9, "effective_density_of_valence_states_at_300_K_per_cm3": 5.6e+20, "valence_top_at": "near k = (0.29, 0.29, 1.5)", "distance_to_the_next_valence_band_eV": 0.44}, "ground_state": {"method": "r²SCAN+rVV10", "program": "dft", "energy_above_hull_meV_per_atom": 150, "magnetic_order": "none"}, "notes_on_the_results": {"notes": ["HSE06 puts the conduction bottom at zone-boundary point k = (0, 0, 1.5), so the electrons' masses may differ from these.", "With spin–orbit coupling the conduction bottom is at Γ, so the electrons' masses may differ from these.", "The remaining notes are on the crystal's structure and ground state.", "The crystal lies 150 meV per atom above another structure of this formula, one from the Materials Project in space group R-3m too but with its atoms arranged differently."]}, "run_times": {"this_property": ["r²SCAN+rVV10 single point with band energies, 5 runs (4 atoms, 81 k-points): from 5 s (bands at 2 k-points) to 23 s (bands at 250 k-points) on 4 vCPUs (Intel Xeon), summing to 73 s.", "r²SCAN+rVV10 single point with band energies, 2 runs (4 atoms, 81 k-points, bands at 320 k-points): 5 to 12 s each on 16 vCPUs.", "BoltzTraP2, band interpolation and Boltzmann transport (4 atoms, 3 bands, 785 irreducible k-points): 34 s on 4 vCPUs (AMD EPYC).", "Together these used 12 vCPU-minutes."]}}